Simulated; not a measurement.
{"film": "NiAl", "face": "NiAl(110)", "precursor": "Ni(tmeda)Cl2", "co_reactants": ["AlI3", "H2"], "abbreviations": {"tmeda": "tetramethylethylenediamine, C6H16N2"}, "about": "A calculated cycle of thermal atomic layer deposition (ALD), in growth on one face of the film itself, so it says nothing of nucleation on another material. Its values are calculated, and use a measurement only where they say so. The precursor and the process may never have been tried, and volatility wasn't calculated. * marks an adsorbed species, (g) a gas and (s) a solid. Formulas show which atoms are joined, and no multiple bonds.", "caveat": "In rev-vdW-DF2's tests of this slab with Cl, CO and an adatom, a finer k-mesh than the energies' moved an energy of adsorption by up to 0.02 eV (1.2%), a wider cell (where the site was the same) by 0.01 eV (1.1%), and more held layers by 0.04 eV (2.9%), where the percentages are of those energies' mean size.", "series": ["Thermal ALD on NiAl(110) with AlI3 and then H2, in which the metal's precursor changes", "Thermal ALD on NiAl(110) from Ni(tmeda)Cl2, in which the co-reactant changes", "Thermal ALD from Ni(tmeda)Cl2 and AlI3 and then H2, in which the film or its face changes"], "conditions": "Ni(tmeda)Cl2 at 10 Pa for 2 s, then AlI3 at 100 Pa for 10 s, then H2 at 100 Pa for 10 s, each followed by 5 s in vacuum. Single AlI3 units are in equilibrium with larger molecules, which are taken to land as such units with no barrier.", "method": {"slab": "The slab was cut from the crystal at rev-vdW-DF2's lattice (a = 2.881 Å), and is 6.2 Å thick, with its lowest 50% of atoms held and Al and Ni outermost. In rev-vdW-DF2 it had the lowest surface energy of 8 endings of 5 low-index faces that aren't polar, each in its smallest cell, at chemical potentials midway between those of the film's equilibria with its two neighbouring solids.", "dft": "Plane-wave PAW DFT in our DFT code. Each adsorbed fragment and each step was calculated alone on a slab about 11 to 14 Å wide. Learned potentials proposed poses and paths, and rev-vdW-DF2 gave the structures and the adsorbates' harmonic vibrations. r²SCAN+rVV10, optB88-vdW and RPBE are single points on those. optB88-vdW is close kin to rev-vdW-DF2, so their agreement shows little. RPBE has no dispersion, and can leave a molecule unbound on those structures, which acts as a false barrier to its landing, so its kinetics means little for bulky precursors.", "network": "The steps were listed by rule: the loss of each ligand, the scissions of small fragments, chosen transfers of H and of ligands, and the ways to volatile products. A step outside that list may be faster. A metal complex or silane that any of our cycles doses is taken only in the pose in which it lands, even where a step makes it on the face. Some have a form that is lower by 0.2 to about 2 eV, so such a step can be far too slow. A larger ligand breaks down only by the one or two routes that a rough search with the learned potential PET-MAD found easiest, and takes H in one order. That choice matters: for one Ru precursor, adding other cycles' carbon fragments cut the growth 7 to 600 times, and the precursor's own deposition thousands of times. The co-reactant by itself runs on all this cycle's steps, which depend on the precursor's ligands, so its own deposit, and whether growth counts as self-limited, can differ greatly between cycles on one face.", "rates": "Harmonic transition-state theory, on the adsorbates' own modes less a saddle's lowest, with those under 50 cm⁻¹ raised to that, and ideal gases with their full entropy. There's no tunnelling, and equivalent paths count once. Diffusion and a molecule's landing in its adsorbed state are assumed to have no barrier. An atom joins or leaves a solid, with no barrier, as a bare adatom. On a flat face a lone one usually lies well above the solid, so the last ligand may leave more easily at a real step or island. A metal atom can also do so with one of the face's O, as at a kink, and in a further run with one halogen. Either can give etching, which may or may not be real. Where DFT's layers of a compound film's own elements, or of Al or Zn, gather into islands, atoms also pass straight between those and the solids, which can speed etching as well as growth, though a step's values are a lone adatom's. Other atoms first have to leave theirs.", "simulation": "Our own mean-field rate equations, with 15 sites a nm² and nothing fitted to measurements, ran from the clean face for up to 100 cycles. Residues can go on building up for thousands, so even a growth that isn't marked as still changing may later fall, or stop. By-products never return, one with a metal, Si or B but no C or H leaves no faster than its vapour pressure in that functional allows (where it isn't also a reactant, and the calculated solids and 100 Pa of O2 can make it up; RPBE's is often many powers of ten above the others', and can give false etching), and the face keeps its structure. In a cycle, residues stay on top and block the face, and a solid that their chemical potentials favour is only noted. The precursor was also run by itself, on the steps that all its cycles on this face share, and once more with its metal's carbides, nitrides, oxides and phosphides free to grow and one atomic layer of the film within reach. Any carbon of its own can also become graphite, with no barrier, in a third such run, and in no other. In those three its own O, and its N except on a nitride, are crowded as its other fragments are. No other solid has a surface of its own, so the model can miss the growth of an oxide that ends a real window. The cycles ended sooner only where they repeated exactly, or were very slow to integrate. Any others are marked as still changing if their deposit varied by over 5% plus 0.005 atoms a nm² in the last 30, unless they swing. A swing's mean can depend on the time steps. The metal and each calculated compound of the film's two elements can grow, with no barrier to nucleation or to mixing, though a bare metal atom reaches a compound only through its pure solid, and one atomic layer of the earlier film can react in each cycle, or in the whole of a reactant's run by itself. Many windows rest on that depth. Bare foreign adatoms that are under 1e-20 a site name no solid, unless the face also holds islands of them, or bare carbon chains.", "crowding": "A fragment's binding weakens as in DFT's layers of it, or of one with the same two or more atoms other than H, and steeply beyond the densest, which a small cell can make too sharp for a large ligand. Any other, and NH3, is raised by the layer's spreading pressure times its van der Waals footprint, and if it's volatile by at most its binding. Any attraction in DFT's layers is left out, unless single atoms gather into islands. A gas with a calculated vapour pressure counts as volatile above 1e-4 Pa, a sharp switch that can itself start or stop the growth. Only this cycle's own layers lend their curves, so another cycle on this face may crowd the same fragment differently. A molecule that may lie on top of the layer takes almost no room, so one that evaporates slowly can pile up past a layer. A metal complex's saddle is raised as its reactants are, and any other by the mean of its two sides. There are no hydrogen bonds between unlike species, so NH3 and H2O are hindered too much. In 5678 of our rev-vdW-DF2 calculations of a fragment or a saddle in a layer of another, made after this rule was chosen, the mean rise was 0.52 eV, and 0.80 eV by this rule, whose mean error was 0.50 eV (77% of the rises' mean size). 40% of those layers were of O, CO, Cl or F, and 75% on pure metals. A full layer can jam, since a step's products need their whole size in it, which can give a false lack of growth. Growth can be very sensitive to those sizes: making one residue 7% smaller cut one cycle's a hundredfold, and giving fragments that differ only in H their own sizes, in place of one, moved some onsets by over 200 K, in several functionals alike. The model also assumes that H crowds only H, that bare metal atoms crowd only each other, that a co-reactant's own O, N, halogen, Si, B, Al or Zn species crowd only each other (but for O beside a halide or oxide precursor), and that all the rest crowd each other. In DFT's layers those groups do crowd each other. The assumption stands in for a real layer's defects and for reactions on top of it, so the groups' amounts can add up to more than a real face holds. One further run has a single group. Where a layer was calculated in two cells, and its lone fragment binds more strongly in the wider one than in the narrower, that gain is left out, as is any smaller repulsion."}, "checks_against_measurements": ["This model missed our pass mark against published processes (70% of each outcome right, and temperatures within 50 K, better than guessing their median and 75% in order). So did an earlier version, whose cases guided its changes. It ran at its own doses, on flat faces, and is fitted to no case, but wasn't built blind to any. Growth counted, self-limited or not, at any temperature that the paper tried, unless one foreign solid stayed favoured. The figures are rev-vdW-DF2's. Its new cases are too few for a pass. Of 6 processes that grew the metal, it grew it in 3, but all of those are just old cases with one more dose. In 6 that grew an oxide or a nitride, it grew no metal, but nothing else either. For 7 precursors, its temperatures of decomposition were a mean 219 K from the published ones (42% of the absolute temperature; +162 K with its sign), or 120 K (23%; +40 K) if their carbon can become graphite, against 85 K for guessing their median. Many of the published ones are only upper bounds, and one is disputed. On the old cases, which are no test of the changes, it grew the metal in 19 of the 24 that did (RPBE in 4, and rev-vdW-DF2 in 2 if every adsorbate crowds every other), and wrongly in 3 of the 11 that didn't. It was off by 78 K (16%; +58 K) in 18 lowest reported temperatures of growth, against 47 K for guessing, and by 267 K (50%; +255 K) in 8 of decomposition, or 126 K (24%; +37 K) with graphite, against 86 K. Temperatures outside 50 to 650 °C count as those ends, and without graphite 9 of the 15 precursors didn't decompose below 650 °C. Most of the processes that grew the metal burn the ligands of Ru, Rh or Ir, and none confirms the model's growth from a chloride, or of a silicide or an aluminide.", "Against the tabulated enthalpies of 26 whole reactions of 12 precursors (halides, carbonyls and RuO₄), for each molecule of precursor, the mean absolute error was 1.57 eV (47% of the mean size) in rev-vdW-DF2, 1.59 (47%) in r²SCAN+rVV10, 1.94 (57%) in optB88-vdW and 1.76 (52%) in RPBE. Every one was too far uphill in every method, so the methods' spread doesn't show this error. VASP repeated three of them in all but RPBE, and was a further 0.05 to 0.36 eV uphill (2% to 13% of the error). In rev-vdW-DF2, 93 differences between them of over 0.3 eV (5.1 on average) were 15% off, and 95% had the right sign. So rev-vdW-DF2 missed our pass mark (0.5 eV and 15%). For 3 that burn two precursors' ligands, the mean absolute error was 5.53 eV (8.9% of the mean size) in rev-vdW-DF2, 4.46 (7.1%) in r²SCAN+rVV10, 5.67 (9.1%) in optB88-vdW and 4.88 (7.8%) in RPBE. So rev-vdW-DF2 missed our pass mark (the same).", "Against 15 barriers of small molecules on Ru, Rh, Ir and NiAl, derived from measurements (three are those of functionals that match molecular beams, one of them RPBE), the mean absolute error was 0.41 eV (46% of the mean size) in rev-vdW-DF2, 0.50 (55%) in r²SCAN+rVV10, 0.35 (39%) in optB88-vdW and 0.16 (18%) in RPBE. On average rev-vdW-DF2 put the 7 from the gas 0.56 eV (77%) too low, the 5 splittings on the surface 0.29 eV (31%) too low and the 3 recombinations 0.28 eV (22%) too high. In rev-vdW-DF2, 29 differences between them of over 0.2 eV (0.87 on average) were 58% off, and 86% had the right sign. So rev-vdW-DF2 missed our pass mark (0.2 eV and 25%, with differences under 50% off and 85% right in sign). RPBE met it. Trends between faces are barely tested. No measured case had a halogen, a precursor or a large ligand, or was on Mo or a silicide.", "Against 9 binding energies of H, O and small molecules on Ru, Rh and Ir, derived from measurements, the mean absolute error was 0.33 eV (29% of the mean size) in rev-vdW-DF2, 0.49 (43%) in r²SCAN+rVV10, 0.33 (29%) in optB88-vdW and 0.29 (25%) in RPBE. In rev-vdW-DF2, all of them were too strong. RPBE's error is mostly that of NH₃ and two alkanes, which it binds too weakly or not at all. In rev-vdW-DF2, 7 differences between them of over 0.2 eV (0.61 on average) were 25% off, and 100% had the right sign. So rev-vdW-DF2 missed our pass mark (0.2 eV and 25%, with differences under 50% off and 85% right in sign). Trends between faces are barely tested. No measured case had a halogen, a precursor or a large ligand, or was on Mo or a compound."], "this_network": {"fragments": 112, "steps": {"with a saddle": 154, "with no saddle on their lowest proposed path": 5, "with an estimated top": 3, "dropped, since a fragment of theirs falls apart by itself": 2, "left out for want of a value": 1}, "layers": 17, "left_out": ["Ni(tmeda)Cl2* + H* → Ni(tmeda)Cl* + HCl*"]}, "how_steps_are_given": "Each functional's list is the reaction energy and the barrier (electronic, in eV), and log10 of the rate constant per second at 200, 300 and 400 °C. All are for the bare face, and count from reactants that lie apart, so crowding changes them. A rate is the constant times each reactant's coverage, and a landing's is for one site at its dose's pressure. The bonds and the prefactor are rev-vdW-DF2's, and the prefactor goes with the electronic barrier at 300 °C. The lists of fastest steps rank only scissions, chosen transfers and desorption, and not additions or most other reverse steps, which may be faster.", "cycle": {"simulation": "rev-vdW-DF2's at 375 °C", "outcome": "self-limited growth, off the film's composition, with solid AlN favoured; a dose converts or removes nearly all of the main solid within reach, so the amounts may depend on that assumed depth", "its last cycle's balance for each Ni atom, to two figures, without traces but with side reactions, which an endless supply of gas can make huge": "Ni(tmeda)Cl2(g) + 1.1 AlI3(g) → 0.17 Ni5Al3(s) + 0.17 NiAl(s) + 0.35 AlCl3(g) + 0.074 AlClI2(g) + 0.65 tmeda(g) + 0.72 C2H2(g) + 0.6 HCN(g) + 1.1 H2(g) + 1.5 I2(g) + 0.82 HCl(g) + 0.082 NH3(g) + 0.26 HI(g)", "doubt": "For its gases to leave at 375 °C, the model's crowding has to weaken their binding: I2's by at least 1.1 eV. On a real face they may stay, or react in another way.", "route": "One closed route along that cycle's net flows, for one unit of Ni5Al3. Others run beside it, so its net reaction needn't be the balance. On balance this route takes up no H2.", "net": {"reaction": "5 Ni(tmeda)Cl2(g) + 3 AlI3(g) → Ni5Al3(s) + 4 tmeda(g) + 2 C2H2(g) + 2 HCN(g) + 9/2 I2(g) + 10 HCl(g)", "electronic energy, and free energy at 200, 300 and 400 °C with each gas at 1 bar, in eV": {"rev-vdW-DF2": [16.59, 4.09, 1.89, -0.32], "r²SCAN+rVV10": [22.11, 9.61, 7.41, 5.2], "optB88-vdW": [17.6, 5.11, 2.9, 0.7], "RPBE": [13.92, 1.43, -0.78, -2.99]}, "agreement": "The functionals disagree on the sign at 300 °C, where they differ by up to 8.19 eV, or 252% of its mean size.", "by_other_methods": {"about": "Enthalpy at 298 K, partly from measurement. The gases and the solid's free atoms are in each method, in Gaussians, with rev-vdW-DF2's vibrations. The atoms condense by their elements' measured enthalpies of sublimation (CRC Handbook, 2000), and a compound forms from its elements in rev-vdW-DF2. It has no spin–orbit coupling, whose lowering of a heavy atom would put deposition further downhill. No rate or simulation uses it. Against the tabulated enthalpies of 12 reductions of gaseous halides and oxides by H₂, the mean absolute error was 0.46 eV (20% of the mean size) in ωB97M-V, 0.55 (23%) in ωB97M(2) and 0.35 (15%) in CCSD(T). So ωB97M-V missed our pass mark (0.5 eV and 15%). On the 26 reactions by which the slabs' methods were checked, the mean absolute error was 0.72 eV (21% of the mean size) in ωB97M-V, 0.85 (25%) in ωB97M(2) and 0.32 (9.4%) in CCSD(T). On the 3 that burn ligands, the mean absolute error was 1.68 eV (2.7% of the mean size) in ωB97M-V, 1.68 (2.7%) in ωB97M(2) and 0.32 (2.1%) in CCSD(T) (on the 1 that gave a value). No scored case had Rh or Ir. The double hybrid ωB97M(2) can break down on Ni and Co complexes: it gives 4.0 eV for Ni(CO)4 → Ni + 4 CO, over twice CCSD(T)'s 1.9. No scored case had Co.", "enthalpy_at_25_°C_eV": {"CCSD(T)": 19.98, "ωB97M-V": 18.69, "ωB97M(2)": 20.2}}}, "doses": [{"dose": "Ni(tmeda)Cl2", "sum": "5 Ni(tmeda)Cl2(g) → 5 Ni* + 4 tmeda(g) + NCHCHN* + 2 C2H2(g) + 10 HCl(g)", "steps": [{"step": "Ni(tmeda)Cl2(g) → Ni(tmeda)Cl2*", "times": "5", "rev-vdW-DF2": [-1.61, 0.0, 3.7, 3.7, 3.6], "r²SCAN+rVV10": [-1.44, 0.0, 3.7, 3.7, 3.6], "optB88-vdW": [-1.77, 0.0, 3.7, 3.7, 3.6], "RPBE": [-0.08, 0.0, 0.3, 0.3, 0.4]}, {"step": "Ni(tmeda)Cl2* → Ni(tmeda)Cl* + Cl*", "times": "5", "note": "In DFT further bonds parted beyond its top.", "rev-vdW-DF2": [-0.97, 10.5, 10.9, 11.2], "r²SCAN+rVV10": [-0.7, 0.26, 10.1, 10.6, 10.9], "optB88-vdW": [-0.89, 0.25, 10.2, 10.7, 11.0], "RPBE": [-0.56, 8.9, 9.6, 10.1], "bonds_at_the_saddle": "Ni–Cl 2.87 Å", "log10_prefactor": 12.9}, {"step": "Ni(tmeda)Cl* → Ni(tmeda)* + Cl*", "note": "Its lowest proposed path had no saddle. Any further barrier is the height of a pose on that path over the lowest one.", "rev-vdW-DF2": [0.12, 0.16, 11.1, 11.4, 11.6], "r²SCAN+rVV10": [0.08, 0.16, 11.0, 11.3, 11.5], "optB88-vdW": [0.15, 0.17, 11.0, 11.3, 11.5], "RPBE": [0.0, 0.13, 11.4, 11.7, 11.8], "log10_prefactor": 12.8}, {"step": "Ni(tmeda)Cl* → NiCl* + tmeda*", "times": "4", "rev-vdW-DF2": [0.26, 0.62, 7.2, 8.3, 9.1], "r²SCAN+rVV10": [0.41, 0.79, 5.4, 6.8, 7.8], "optB88-vdW": [0.24, 0.56, 7.8, 8.8, 9.5], "RPBE": [0.32, 0.53, 8.1, 9.1, 9.7], "bonds_at_the_saddle": "Ni–N 2.96 Å", "log10_prefactor": 13.7}, {"step": "Ni(tmeda)* → Ni(CH3N(CH2)CH2CH2N(CH3)CH3)* + H*", "rev-vdW-DF2": [0.43, 0.95, 4.7, 6.2, 7.2], "r²SCAN+rVV10": [0.96, 4.6, 6.1, 7.1], "optB88-vdW": [0.46, 1.05, 3.6, 5.3, 6.5], "RPBE": [0.69, 1.02, 3.9, 5.5, 6.7], "bonds_at_the_saddle": "C–H 1.53 Å", "log10_prefactor": 14.5}, {"step": "Ni(CH3N(CH2)CH2CH2N(CH3)CH3)* → Ni* + CH3N(CH2)CH2CH2N(CH3)CH3*", "note": "Its top is the highest of several saddles.", "rev-vdW-DF2": [0.52, 0.85, 4.0, 5.5, 6.6], "r²SCAN+rVV10": [0.63, 0.94, 2.9, 4.6, 5.8], "optB88-vdW": [0.56, 0.89, 3.5, 5.1, 6.2], "RPBE": [0.77, 1.12, 1.1, 3.1, 4.5], "bonds_at_the_saddle": "Ni–N 2.62 Å", "log10_prefactor": 12.9}, {"step": "CH3N(CH2)CH2CH2N(CH3)CH3* → CH3N(CH)CH2CH2N(CH3)CH3* + H*", "rev-vdW-DF2": [0.18, 0.7, 7.1, 8.1, 8.8], "r²SCAN+rVV10": [0.08, 0.67, 7.3, 8.3, 9.0], "optB88-vdW": [0.22, 0.74, 6.6, 7.7, 8.5], "RPBE": [0.36, 0.88, 5.1, 6.5, 7.5], "bonds_at_the_saddle": "C–H 1.77 Å", "log10_prefactor": 14.2}, {"step": "tmeda* → tmeda(g)", "times": "4", "rev-vdW-DF2": [1.45, 1.45, 4.5, 7.0, 8.7], "r²SCAN+rVV10": [1.57, 1.57, 3.3, 5.9, 7.8], "optB88-vdW": [1.57, 1.57, 3.2, 5.9, 7.7], "RPBE": [-0.15, 0.0, 13.0, 13.1, 13.1], "log10_prefactor": 19.7}, {"step": "CH3N(CH)CH2CH2N(CH3)CH3* → CH3N(C)CH2CH2N(CH3)CH3* + H*", "rev-vdW-DF2": [-0.06, 0.76, 6.9, 8.2, 9.1], "r²SCAN+rVV10": [-0.17, 0.72, 7.3, 8.5, 9.4], "optB88-vdW": [0.05, 0.88, 5.7, 7.1, 8.2], "RPBE": [-0.25, 0.54, 9.2, 10.1, 10.7], "bonds_at_the_saddle": "C–H 1.47 Å", "log10_prefactor": 14.8}, {"step": "CH3N(C)CH2CH2N(CH3)CH3* → CH3N(C)CH2CH2N(CH2)CH3* + H*", "rev-vdW-DF2": [0.54, 1.41, -0.8, 1.5, 3.2], "r²SCAN+rVV10": [0.4, 1.36, -0.3, 2.0, 3.6], "optB88-vdW": [0.65, 1.54, -2.1, 0.5, 2.3], "RPBE": [0.76, 1.69, -3.7, -0.9, 1.2], "bonds_at_the_saddle": "C–H 1.52 Å", "log10_prefactor": 14.0}, {"step": "CH3N(C)CH2CH2N(CH2)CH3* → CH3N(C)CH2CH2N(CH)CH3* + H*", "rev-vdW-DF2": [0.16, 0.75, 6.0, 7.2, 8.0], "r²SCAN+rVV10": [0.03, 0.71, 6.3, 7.5, 8.2], "optB88-vdW": [0.21, 0.79, 5.5, 6.8, 7.7], "RPBE": [0.31, 0.9, 4.3, 5.8, 6.8], "bonds_at_the_saddle": "C–H 1.75 Å", "log10_prefactor": 13.7}, {"step": "CH3N(C)CH2CH2N(CH)CH3* → CH3N(C)CH2CH2NCH3* + CH*", "rev-vdW-DF2": [-0.08, 0.72, 6.4, 7.6, 8.5], "r²SCAN+rVV10": [-0.14, 0.75, 6.1, 7.4, 8.3], "optB88-vdW": [-0.1, 0.72, 6.3, 7.6, 8.5], "RPBE": [-0.05, 0.63, 7.4, 8.4, 9.2], "bonds_at_the_saddle": "N–C 2.14 Å", "log10_prefactor": 13.9}, {"step": "CH3N(C)CH2CH2NCH3* → CH3N(C)CH2CH2NCH2* + H*", "rev-vdW-DF2": [0.03, 0.84, 5.0, 6.3, 7.3], "r²SCAN+rVV10": [-0.13, 0.76, 5.9, 7.1, 7.9], "optB88-vdW": [0.12, 0.95, 3.8, 5.4, 6.4], "RPBE": [0.17, 0.95, 3.8, 5.3, 6.4], "bonds_at_the_saddle": "C–H 1.57 Å", "log10_prefactor": 13.7}, {"step": "CH3N(C)CH2CH2NCH2* → CH3N(C)CH2CH2NCH* + H*", "rev-vdW-DF2": [-0.04, 0.53, 8.8, 9.6, 10.1], "r²SCAN+rVV10": [-0.16, 0.47, 9.3, 10.0, 10.5], "optB88-vdW": [0.04, 0.6, 8.0, 8.9, 9.5], "RPBE": [0.03, 0.63, 7.7, 8.7, 9.4], "bonds_at_the_saddle": "C–H 1.60 Å", "log10_prefactor": 14.2}, {"step": "CH3N(C)CH2CH2NCH* → CH3N(C)CH2CH2N* + CH*", "rev-vdW-DF2": [-0.28, 0.99, 3.1, 4.9, 6.1], "r²SCAN+rVV10": [-0.3, 1.0, 2.9, 4.7, 6.0], "optB88-vdW": [0.97, 3.2, 5.0, 6.2], "RPBE": [-0.26, 1.04, 2.5, 4.4, 5.7], "bonds_at_the_saddle": "N–C 1.88 Å", "log10_prefactor": 13.5}, {"step": "CH3N(C)CH2CH2N* → CH3NCH2CH2N* + C*", "rev-vdW-DF2": [0.14, 1.17, 0.7, 2.8, 4.3], "r²SCAN+rVV10": [0.02, 1.23, 0.0, 2.2, 3.8], "optB88-vdW": [0.05, 1.05, 1.9, 3.8, 5.1], "RPBE": [0.38, 1.3, -0.6, 1.7, 3.3], "bonds_at_the_saddle": "C–N 2.09 Å", "log10_prefactor": 13.1}, {"step": "CH3NCH2CH2N* → CH2NCH2CH2N* + H*", "rev-vdW-DF2": [0.28, 1.12, 3.0, 4.9, 6.2], "r²SCAN+rVV10": [0.18, 1.17, 2.5, 4.5, 5.8], "optB88-vdW": [0.32, 1.17, 2.5, 4.4, 5.8], "RPBE": [0.44, 1.12, 3.0, 4.8, 6.2], "bonds_at_the_saddle": "C–H 1.79 Å", "log10_prefactor": 14.7}, {"step": "CH2NCH2CH2N* → CHNCH2CH2N* + H*", "rev-vdW-DF2": [-0.02, 0.82, 6.0, 7.3, 8.3], "r²SCAN+rVV10": [-0.14, 0.81, 6.1, 7.4, 8.3], "optB88-vdW": [0.05, 0.86, 5.6, 7.0, 8.0], "RPBE": [0.04, 0.82, 6.0, 7.3, 8.2], "bonds_at_the_saddle": "C–H 1.44 Å", "log10_prefactor": 14.5}, {"step": "CHNCH2CH2N* → NCH2CH2N* + CH*", "rev-vdW-DF2": [-0.17, 1.04, 2.9, 4.8, 6.1], "r²SCAN+rVV10": [1.04, 2.9, 4.8, 6.1], "optB88-vdW": [-0.2, 1.08, 2.5, 4.4, 5.8], "RPBE": [-0.17, 1.1, 2.3, 4.3, 5.6], "bonds_at_the_saddle": "C–N 1.88 Å", "log10_prefactor": 13.9}, {"step": "NCH2CH2N* → NCH2CHN* + H*", "rev-vdW-DF2": [0.36, 0.92, 4.9, 6.3, 7.3], "r²SCAN+rVV10": [0.26, 0.89, 5.2, 6.6, 7.6], "optB88-vdW": [0.43, 0.98, 4.2, 5.7, 6.9], "RPBE": [0.51, 1.06, 3.4, 5.1, 6.3], "bonds_at_the_saddle": "C–H 1.63 Å", "log10_prefactor": 14.4}, {"step": "NCH2CHN* → NCHCHN* + H*", "rev-vdW-DF2": [-0.08, 0.92, 4.7, 6.2, 7.3], "r²SCAN+rVV10": [-0.12, 0.88, 5.1, 6.6, 7.6], "optB88-vdW": [-0.06, 1.01, 3.8, 5.5, 6.6], "RPBE": [-0.1, 1.02, 3.7, 5.4, 6.5], "bonds_at_the_saddle": "C–H 1.54 Å", "log10_prefactor": 14.3}, {"step": "NiCl* → Ni* + Cl*", "times": "4", "rev-vdW-DF2": [0.4, 0.44, 8.0, 8.8, 9.4], "r²SCAN+rVV10": [0.41, 0.49, 7.5, 8.4, 9.0], "optB88-vdW": [0.42, 0.44, 8.0, 8.8, 9.4], "RPBE": [0.51, 0.51, 7.4, 8.3, 9.0], "bonds_at_the_saddle": "Ni–Cl 3.06 Å", "log10_prefactor": 12.7}, {"step": "Cl* + H* → HCl*", "times": "10", "rev-vdW-DF2": [1.12, 1.27, 1.0, 3.3, 4.9], "r²SCAN+rVV10": [1.4, 1.53, -1.8, 1.0, 3.0], "optB88-vdW": [1.07, 1.26, 1.1, 3.4, 5.0], "RPBE": [0.75, 1.06, 3.2, 5.1, 6.5], "bonds_at_the_saddle": "Cl–H 1.49 Å", "log10_prefactor": 14.4}, {"step": "HCl* → HCl(g)", "times": "10", "rev-vdW-DF2": [11.6, 11.9, 12.1], "r²SCAN+rVV10": [0.24, 0.24, 11.6, 11.9, 12.1], "optB88-vdW": [0.27, 0.27, 11.2, 11.6, 11.9], "RPBE": [0.0, 0.0, 13.0, 13.1, 13.1], "log10_prefactor": 14.0}, {"step": "C* + H* → CH*", "rev-vdW-DF2": [-0.27, 0.87, 4.1, 5.8, 6.9], "r²SCAN+rVV10": [-0.14, 0.96, 3.2, 5.0, 6.3], "optB88-vdW": [-0.32, 0.88, 4.0, 5.7, 6.8], "RPBE": [-0.41, 0.87, 4.2, 5.8, 7.0], "bonds_at_the_saddle": "C–H 1.72 Å", "log10_prefactor": 13.4}, {"step": "2 CH* → C2H2*", "times": "2", "rev-vdW-DF2": [-0.52, 0.97, 2.6, 4.4, 5.7], "r²SCAN+rVV10": [-0.52, 1.05, 1.7, 3.7, 5.1], "optB88-vdW": [-0.5, 0.96, 2.7, 4.5, 5.8], "RPBE": [-0.55, 0.98, 2.5, 4.3, 5.6], "bonds_at_the_saddle": "C–C 2.20 Å", "log10_prefactor": 13.0}, {"step": "C2H2* → C2H2(g)", "times": "2", "rev-vdW-DF2": [2.15, 2.15, -5.3, -1.4, 1.3], "r²SCAN+rVV10": [2.46, 2.46, -8.5, -4.1, -1.0], "optB88-vdW": [2.06, 2.06, -4.3, -0.6, 2.0], "RPBE": [1.46, 1.46, 2.0, 4.6, 6.5], "log10_prefactor": 17.5}]}, {"dose": "AlI3", "sum": "3 AlI3(g) + 5 Ni* → Ni5Al3(s) + 9/2 I2(g)", "steps": [{"step": "AlI3(g) → AlI3*", "times": "3", "rev-vdW-DF2": [-2.06, 0.0, 4.6, 4.6, 4.5], "r²SCAN+rVV10": [-2.22, 0.0, 4.4, 4.6, 4.5], "optB88-vdW": [-2.06, 0.0, 4.6, 4.6, 4.5], "RPBE": [-0.83, 0.0, 4.6, 4.6, 4.5]}, {"step": "AlI3* → AlI2* + I*, with no saddle by assumption", "times": "3", "note": "Many starts of AlI3* fell apart as they relaxed on the learned potential PET-MAD, so the simulation lets it split and rejoin with no saddle, beside any path that has one. DFT didn't test that.", "reaction_energy_eV": {"rev-vdW-DF2": -0.26, "r²SCAN+rVV10": -0.41, "optB88-vdW": -0.18, "RPBE": -0.27}}, {"step": "AlI2* → AlI* + I*", "times": "3", "rev-vdW-DF2": [-0.11, 0.09, 11.2, 11.4, 11.5], "r²SCAN+rVV10": [-0.24, 0.07, 11.5, 11.6, 11.7], "optB88-vdW": [-0.03, 0.12, 10.9, 11.1, 11.3], "RPBE": [-0.08, 0.12, 11.0, 11.2, 11.3], "bonds_at_the_saddle": "Al–I 2.90 Å", "log10_prefactor": 12.2}, {"step": "AlI* → Al* + I*", "times": "3", "rev-vdW-DF2": [0.5, 0.65, 5.7, 6.9, 7.7], "r²SCAN+rVV10": [0.57, 0.8, 4.0, 5.5, 6.5], "optB88-vdW": [0.56, 0.68, 5.4, 6.6, 7.5], "RPBE": [0.87, 0.96, 2.3, 4.1, 5.3], "bonds_at_the_saddle": "Al–I 2.98 Å", "log10_prefactor": 12.6}, {"step": "2 I* → I2(g)", "times": "9/2", "note": "No minimum was found for I2*, whose pieces stand for it.", "rev-vdW-DF2": [3.24, 3.24, -18.4, -12.6, -8.5], "r²SCAN+rVV10": [3.71, 3.71, -23.4, -16.7, -12.0], "optB88-vdW": [3.15, 3.15, -17.5, -11.8, -7.8], "RPBE": [2.29, 2.29, -8.3, -4.2, -1.3], "log10_prefactor": 15.9}, {"step": "Ni* → Ni(s)", "times": "5", "reaction_energy_eV": {"rev-vdW-DF2": -0.96, "r²SCAN+rVV10": -1.2, "optB88-vdW": -0.92, "RPBE": -0.87}}, {"step": "2/3 Ni(s) + Al* → 1/3 Ni2Al3(s)", "times": "15/2", "reaction_energy_eV": {"rev-vdW-DF2": -1.22, "r²SCAN+rVV10": -1.33, "optB88-vdW": -1.2, "RPBE": -1.33}}, {"step": "5/9 Ni2Al3(s) → 2/9 Ni5Al3(s) + Al*", "times": "9/2", "reaction_energy_eV": {"rev-vdW-DF2": 0.91, "r²SCAN+rVV10": 1.05, "optB88-vdW": 0.9, "RPBE": 1.02}}]}, {"dose": "H2", "sum": "NCHCHN* → 2 HCN(g)", "steps": [{"step": "NCHCHN* → CHCHN* + N*", "rev-vdW-DF2": [0.5, 1.79, -5.6, -2.4, -0.1], "r²SCAN+rVV10": [0.3, 1.8, -5.7, -2.4, -0.2], "optB88-vdW": [0.57, 1.82, -5.9, -2.7, -0.3], "RPBE": [0.69, 1.95, -7.3, -3.8, -1.3], "bonds_at_the_saddle": "N–C 2.13 Å", "log10_prefactor": 13.3}, {"step": "CHCHN* → CCHN* + H*", "rev-vdW-DF2": [0.5, 1.0, 3.6, 5.3, 6.5], "r²SCAN+rVV10": [0.45, 1.01, 3.6, 5.2, 6.4], "optB88-vdW": [0.54, 1.05, 3.1, 4.9, 6.1], "RPBE": [0.6, 1.1, 2.6, 4.4, 5.7], "bonds_at_the_saddle": "C–H 1.71 Å", "log10_prefactor": 14.1}, {"step": "CCHN* → CHC* + N*", "rev-vdW-DF2": [-0.05, 1.32, 0.1, 2.5, 4.2], "r²SCAN+rVV10": [1.31, 0.2, 2.6, 4.2], "optB88-vdW": [-0.09, 1.3, 0.4, 2.7, 4.4], "RPBE": [0.09, 1.33, 0.0, 2.4, 4.1], "bonds_at_the_saddle": "C–N 1.97 Å", "log10_prefactor": 14.1}, {"step": "CHC* → CH* + C*", "rev-vdW-DF2": [0.31, 1.48, -2.5, 0.2, 2.1], "r²SCAN+rVV10": [0.29, 1.55, -3.3, -0.5, 1.5], "optB88-vdW": [0.31, 1.44, -2.1, 0.5, 2.3], "RPBE": [0.33, 1.51, -2.8, -0.1, 1.8], "bonds_at_the_saddle": "C–C 2.28 Å", "log10_prefactor": 13.2}, {"step": "CH* → C* + H*", "rev-vdW-DF2": [0.27, 1.14, 2.3, 4.2, 5.6], "r²SCAN+rVV10": [0.14, 1.1, 2.8, 4.7, 6.0], "optB88-vdW": [0.32, 1.2, 1.7, 3.8, 5.2], "RPBE": [0.41, 1.28, 0.9, 3.1, 4.6], "bonds_at_the_saddle": "C–H 1.72 Å", "log10_prefactor": 14.3}, {"step": "H* + N* → NH*", "times": "2", "rev-vdW-DF2": [-0.43, 1.31, -0.5, 1.9, 3.6], "r²SCAN+rVV10": [-0.34, 1.45, -1.9, 0.7, 2.6], "optB88-vdW": [-0.49, 1.34, -0.8, 1.7, 3.4], "RPBE": [-0.57, 1.26, 0.0, 2.4, 4.0], "bonds_at_the_saddle": "N–H 1.53 Å", "log10_prefactor": 13.5}, {"step": "NH* + C* → CNH*", "times": "2", "rev-vdW-DF2": [0.33, 1.34, -1.1, 1.4, 3.2], "r²SCAN+rVV10": [0.4, 1.42, -2.0, 0.7, 2.5], "optB88-vdW": [0.42, 1.41, -1.8, 0.8, 2.6], "RPBE": [0.29, 1.36, -1.3, 1.2, 3.0], "bonds_at_the_saddle": "C–N 1.88 Å", "log10_prefactor": 13.2}, {"step": "CNH* → CN* + H*", "times": "2", "rev-vdW-DF2": [-0.06, 0.93, 4.9, 6.4, 7.5], "r²SCAN+rVV10": [-0.19, 0.95, 4.7, 6.3, 7.4], "optB88-vdW": [-0.07, 0.96, 4.7, 6.2, 7.3], "RPBE": [-0.08, 0.91, 5.1, 6.6, 7.6], "bonds_at_the_saddle": "N–H 1.49 Å", "log10_prefactor": 14.6}, {"step": "CN* + H* → HCN*", "times": "2", "rev-vdW-DF2": [0.02, 1.04, 1.9, 3.8, 5.2], "r²SCAN+rVV10": [0.13, 1.22, -0.1, 2.2, 3.8], "optB88-vdW": [0.0, 1.04, 1.8, 3.7, 5.1], "RPBE": [-0.01, 1.07, 1.5, 3.5, 4.9], "bonds_at_the_saddle": "C–H 1.45 Å", "log10_prefactor": 12.9}, {"step": "HCN* → HCN(g)", "times": "2", "rev-vdW-DF2": [1.23, 1.23, 4.2, 6.4, 7.9], "r²SCAN+rVV10": [1.52, 1.52, 1.1, 3.8, 5.7], "optB88-vdW": [1.16, 1.16, 4.9, 7.0, 8.4], "RPBE": [0.42, 0.42, 12.9, 13.1, 13.1], "log10_prefactor": 17.2}]}]}, "competing_reactions": {"fastest_steps_of_each_reactant_and_ligand": {"Ni(tmeda)Cl2*": [{"step": "Ni(tmeda)Cl2* + AlI3* → Ni(tmeda)Cl* + AlClI3*", "note": "In DFT further bonds parted beyond its top.", "rev-vdW-DF2": [-1.44, 0.0, 13.0, 12.9, 12.9], "r²SCAN+rVV10": [-1.3, 0.0, 13.0, 13.1, 13.1], "optB88-vdW": [-1.25, 0.0, 13.0, 12.9, 12.9], "RPBE": [-0.88, 0.38, 8.3, 9.0, 9.5], "bonds_at_the_saddle": "Ni–Cl 2.41 Å, Cl–Al 3.50 Å", "log10_prefactor": 12.9}, {"step": "Ni(tmeda)Cl2* + AlI2* → Ni(tmeda)Cl* + AlClI2*", "note": "In DFT further bonds parted beyond its top.", "rev-vdW-DF2": [-1.24, 0.02, 12.5, 12.5, 12.6], "r²SCAN+rVV10": [-0.87, 0.08, 11.9, 12.1, 12.2], "optB88-vdW": [-1.2, 0.0, 13.0, 13.0, 13.0], "RPBE": [-0.85, 0.21, 10.5, 10.9, 11.2], "bonds_at_the_saddle": "Ni–Cl 2.42 Å, Cl–Al 3.05 Å", "log10_prefactor": 12.7}, {"step": "Ni(tmeda)Cl2* + Al* → Ni(tmeda)Cl* + AlCl*", "rev-vdW-DF2": [-2.05, 0.13, 11.3, 11.5, 11.7], "r²SCAN+rVV10": [-1.9, 0.27, 9.8, 10.3, 10.7], "optB88-vdW": [-1.98, 0.1, 11.5, 11.7, 11.9], "RPBE": [-1.99, 0.02, 12.5, 12.5, 12.5], "bonds_at_the_saddle": "Ni–Cl 2.33 Å, Cl–Al 2.71 Å", "log10_prefactor": 12.7}, {"step": "Ni(tmeda)Cl2* → Ni(tmeda)Cl2(g)", "rev-vdW-DF2": [1.61, 1.61, 0.1, 2.9, 4.9], "r²SCAN+rVV10": [1.44, 1.44, 1.9, 4.4, 6.2], "optB88-vdW": [1.77, 1.77, -1.5, 1.6, 3.8], "RPBE": [0.08, 0.08, 13.0, 13.1, 13.1], "log10_prefactor": 17.1}], "AlI3*": [{"step": "AlI3* → AlI2* + I*", "rev-vdW-DF2": [-0.26, 0.0, 13.0, 13.1, 13.1], "r²SCAN+rVV10": [-0.41, 0.0, 13.0, 13.1, 13.1], "optB88-vdW": [-0.18, 0.0, 12.9, 12.8, 12.7], "RPBE": [-0.27, 0.0, 13.0, 13.1, 13.0], "bonds_at_the_saddle": "Al–I 4.35 Å", "log10_prefactor": 13.1}, {"step": "Ni(tmeda)Cl2* + AlI3* → Ni(tmeda)Cl* + AlClI3*", "values": "as above"}, {"step": "AlI3* → AlI3(g)", "rev-vdW-DF2": [2.06, 2.06, -4.2, -0.6, 1.9], "r²SCAN+rVV10": [2.22, 2.22, -5.9, -2.0, 0.7], "optB88-vdW": [2.06, 2.06, -4.2, -0.6, 1.9], "RPBE": [0.83, 0.83, 8.9, 10.2, 11.1], "log10_prefactor": 17.5}], "H2*": [{"step": "H2* → H2(g)", "rev-vdW-DF2": [0.04, 0.04, 11.8, 11.7, 11.6], "r²SCAN+rVV10": [0.04, 0.04, 11.8, 11.7, 11.6], "optB88-vdW": [0.05, 0.05, 11.6, 11.6, 11.5], "RPBE": [-0.01, 0.0, 12.3, 12.1, 11.9], "log10_prefactor": 12.0}, {"step": "H2* → 2 H*", "note": "Its top is the highest of several saddles.", "rev-vdW-DF2": [-0.57, 0.21, 8.8, 9.0, 9.2], "r²SCAN+rVV10": [-0.86, 0.01, 10.9, 10.8, 10.7], "optB88-vdW": [-0.44, 0.33, 7.5, 8.0, 8.3], "RPBE": [-0.36, 0.38, 6.9, 7.5, 7.9], "bonds_at_the_saddle": "H–H 1.26 Å", "log10_prefactor": 10.9}, {"step": "H2* + Cl* → HCl* + H*", "note": "Its top is the highest of several saddles.", "rev-vdW-DF2": [0.55, 0.84, 2.3, 3.7, 4.6], "r²SCAN+rVV10": [0.53, 0.85, 2.2, 3.6, 4.5], "optB88-vdW": [0.62, 0.93, 1.4, 2.9, 4.0], "RPBE": [0.39, 0.82, 2.6, 3.9, 4.8], "bonds_at_the_saddle": "H–H 1.41 Å, H–Cl 1.43 Å", "log10_prefactor": 11.1}], "tmeda*": [{"step": "tmeda* → tmeda(g)", "values": "as above"}, {"step": "tmeda* → CH3N(CH3)CH2CHN(CH3)CH3* + H*", "rev-vdW-DF2": [0.24, 1.18, 2.1, 4.1, 5.5], "r²SCAN+rVV10": [0.08, 1.14, 2.6, 4.5, 5.8], "optB88-vdW": [0.34, 1.29, 0.9, 3.1, 4.6], "RPBE": [0.49, 1.33, 0.5, 2.7, 4.3], "bonds_at_the_saddle": "C–H 1.50 Å", "log10_prefactor": 14.4}, {"step": "tmeda* → CH3N(CH2)CH2CH2N(CH3)CH3* + H*", "rev-vdW-DF2": [0.41, 1.27, 0.7, 2.9, 4.4], "r²SCAN+rVV10": [0.26, 1.21, 1.4, 3.4, 4.8], "optB88-vdW": [0.51, 1.39, -0.5, 1.8, 3.5], "RPBE": [0.63, 1.46, -1.2, 1.2, 3.0], "bonds_at_the_saddle": "C–H 1.54 Å", "log10_prefactor": 14.0}]}, "the_precursor_alone": {"about": "One dose and purge of the precursor on the clean face at 400 °C, in rev-vdW-DF2's simulation.", "gases_given_off_less_taken_up_per_nm2": {"H2(g)": 13, "Ni(tmeda)Cl2(g)": -8.5, "HCl(g)": 7.1, "tmeda(g)": 5.5, "C2H2(g)": 4.2, "AlCl3(g)": 3.2, "HCN(g)": 0.035}, "left_on_each_nm2": {"NCHCHN*": 2.8, "C2*": 1.8, "Ni*": 1.6, "Cl*": 0.36, "N*": 0.31}, "one_of_its_routes": "Ni(tmeda)Cl2(g) → Ni* + 5/6 tmeda(g) + 1/6 NCHCHN* + 1/6 C2H2(g) + 2 HCl(g) + 1/6 C2*", "steps": [{"step": "Ni(tmeda)Cl2(g) → Ni(tmeda)Cl2*", "values": "as above"}, {"step": "Ni(tmeda)Cl2* → Ni(tmeda)Cl* + Cl*", "values": "as above"}, {"step": "Ni(tmeda)Cl* → Ni(tmeda)* + Cl*", "times": "1/6", "values": "as above"}, {"step": "Ni(tmeda)Cl* → NiCl* + tmeda*", "times": "5/6", "values": "as above"}, {"step": "Ni(tmeda)* → Ni(CH3N(CH2)CH2CH2N(CH3)CH3)* + H*", "times": "1/6", "values": "as above"}, {"step": "Ni(CH3N(CH2)CH2CH2N(CH3)CH3)* → Ni* + CH3N(CH2)CH2CH2N(CH3)CH3*", "times": "1/6", "values": "as above"}, {"step": "CH3N(CH2)CH2CH2N(CH3)CH3* → CH3N(CH)CH2CH2N(CH3)CH3* + H*", "times": "1/6", "values": "as above"}, {"step": "tmeda* → tmeda(g)", "times": "5/6", "values": "as above"}, {"step": "CH3N(CH)CH2CH2N(CH3)CH3* → CH3N(C)CH2CH2N(CH3)CH3* + H*", "times": "1/6", "values": "as above"}, {"step": "CH3N(C)CH2CH2N(CH3)CH3* → CH3N(C)CH2CH2N(CH2)CH3* + H*", "times": "1/6", "values": "as above"}, {"step": "CH3N(C)CH2CH2N(CH2)CH3* → CH3N(C)CH2CH2N(CH)CH3* + H*", "times": "1/6", "values": "as above"}, {"step": "CH3N(C)CH2CH2N(CH)CH3* → CH3N(C)CH2CH2NCH3* + CH*", "times": "1/6", "values": "as above"}, {"step": "CH3N(C)CH2CH2NCH3* → CH3N(C)CH2CH2NCH2* + H*", "times": "1/6", "values": "as above"}, {"step": "CH3N(C)CH2CH2NCH2* → CH3N(C)CH2CH2NCH* + H*", "times": "1/6", "values": "as above"}, {"step": "CH3N(C)CH2CH2NCH* → CH3N(C)CH2CH2N* + CH*", "times": "1/6", "values": "as above"}, {"step": "CH3N(C)CH2CH2N* → CH3NCH2CH2N* + C*", "times": "1/6", "values": "as above"}, {"step": "CH3NCH2CH2N* → CH2NCH2CH2N* + H*", "times": "1/6", "values": "as above"}, {"step": "CH2NCH2CH2N* → CHNCH2CH2N* + H*", "times": "1/6", "values": "as above"}, {"step": "CHNCH2CH2N* → NCH2CH2N* + CH*", "times": "1/6", "values": "as above"}, {"step": "NCH2CH2N* → NCH2CHN* + H*", "times": "1/6", "values": "as above"}, {"step": "NCH2CHN* → NCHCHN* + H*", "times": "1/6", "values": "as above"}, {"step": "NiCl* → Ni* + Cl*", "times": "5/6", "values": "as above"}, {"step": "2 CH* → C2H2*", "times": "1/6", "values": "as above"}, {"step": "C2H2* → C2H2(g)", "times": "1/6", "values": "as above"}, {"step": "CH* + C* → CHC*", "times": "1/6", "rev-vdW-DF2": [-0.31, 1.16, 0.8, 2.9, 4.4], "r²SCAN+rVV10": [-0.29, 1.27, -0.4, 2.0, 3.7], "optB88-vdW": [-0.31, 1.13, 1.1, 3.2, 4.7], "RPBE": [-0.33, 1.18, 0.6, 2.8, 4.3], "bonds_at_the_saddle": "C–C 2.28 Å", "log10_prefactor": 13.1}, {"step": "CHC* → C2* + H*", "times": "1/6", "rev-vdW-DF2": [0.31, 1.29, 0.7, 2.9, 4.4], "r²SCAN+rVV10": [1.29, 0.6, 2.8, 4.4], "optB88-vdW": [0.3, 1.3, 0.5, 2.7, 4.3], "RPBE": [0.36, 1.33, 0.2, 2.5, 4.1], "bonds_at_the_saddle": "C–H 1.44 Å", "log10_prefactor": 14.2}, {"step": "Cl* + H* → HCl*", "times": "2", "values": "as above"}, {"step": "HCl* → HCl(g)", "times": "2", "values": "as above"}]}, "by_thermodynamics": {"about": "Each reactant's most favourable overall reaction by itself or with the film, whatever its rate, among the calculated solids and this network's gases, by rev-vdW-DF2's free energy at 300 °C.", "Ni(tmeda)Cl2": {"reaction": "49/6 NiAl(s) + Ni(tmeda)Cl2(g) → 11/6 Ni5Al3(s) + 2/3 AlCl3(s) + 2 AlN(s) + 2 C(s) + 4 CH4(g)", "electronic energy, and free energy at 200, 300 and 400 °C with each gas at 1 bar, in eV": {"rev-vdW-DF2": [-8.1, -10.18, -10.52, -10.87], "r²SCAN+rVV10": [-7.66, -9.73, -10.08, -10.42], "optB88-vdW": [-8.83, -10.91, -11.26, -11.6], "RPBE": [-7.1, -9.17, -9.52, -9.86]}, "agreement": "The functionals agree on the sign at 300 °C, where they differ by up to 1.74 eV, or 17% of its mean size."}, "AlI3": "none", "H2": "none"}, "decomposition_in_the_gas": {"method": "Single points in Gaussian bases in our DFT code, on PBE0-D3(BJ) structures, for the single steps that a search with the learned potential OrbMol-v2 found likeliest. Saddles have transition-state theory's rates, and bonds that break without one a ceiling, from rejoining at every collision. The rates are for 10 Pa of the vapour in 100 Pa of N2, and are forward ones alone, so less is lost where the products rejoin. Surfaces, chains and routes of several steps aren't counted, and can be far faster. Against 5 measured rates of silanes' and aluminium alkyls' eliminations at high pressure, the rates were off by a mean factor of 18.1 in ωB97M-V, 19.8 in PBE0-D3(BJ) and 86.0 in r²SCAN-D4. As free-energy barriers, in ωB97M-V, 8 differences between them of over 0.2 eV (0.68 on average) were 29% off, and 100% had the right sign. So ωB97M-V missed our pass mark (tenfold, with differences under 50% off and 85% right in sign). No transition metal's rate was checked, nor the slowing at low pressure. These rates aren't in the simulation.", "Ni(tmeda)Cl2": {"fastest_at_400_°C": "Ni(tmeda)Cl2 → NiCl2 + tmeda", "doubts": ["Some of these results are doubtful; see the notes after them."], "log10 of a ceiling on the calculated channels' forward rate per second at 200, 300 and 400 °C": {"ωB97M-V": [-6.5, -2.2, 0.9], "PBE0-D3(BJ)": [-5.7, -1.5, 1.4], "r²SCAN-D4": [-5.7, -1.4, 1.5], "ωB97M(2)": [-7.6, -3.0, 0.1], "CCSD(T)": [-9.4, -4.5, -1.1]}, "notes_on_the_results": {"doubts": ["ωB97M-V's energy of Ni(tmeda)Cl2 → NiCl2 + tmeda is 26 kJ/mol below CCSD(T)'s 269 (both electronic), so the main value is unsure."]}}, "AlI3": {"fastest_at_400_°C": "AlI3 → AlI2 + I", "log10 of a ceiling on the calculated channels' forward rate per second at 200, 300 and 400 °C": {"ωB97M-V": [-21.0, -15.3, -11.3], "PBE0-D3(BJ)": [-20.9, -15.2, -11.2], "r²SCAN-D4": [-20.4, -14.8, -10.9], "ωB97M(2)": [-22.0, -16.1, -12.0], "CCSD(T)": [-21.9, -16.1, -12.0]}, "notes_on_the_results": {"doubts": ["The splitting of Al2I6 isn't counted as decomposition. In ωB97M-V, 14.1% of the formula units in 10 Pa are single AlI3 at 100 °C, and 100% at 400 °C. The total lacks their reactions with each other, and the oligomers' own channels."]}}, "H2": {"fastest_at_400_°C": "H2 → 2 H", "log10 of a ceiling on the calculated channels' forward rate per second at 200, 300 and 400 °C": {"ωB97M-V": [-39.8, -31.6, -25.8], "PBE0-D3(BJ)": [-38.0, -30.1, -24.5], "r²SCAN-D4": [-39.4, -31.3, -25.6], "ωB97M(2)": [-39.8, -31.6, -25.8], "CCSD(T)": [-40.2, -31.9, -26.1]}}}}, "simulated_growth": {"about": "Simulated every 25 °C. Growth is the metal's atoms a nm² in the last cycle, and counts from 0.15. It's unlimited, as in chemical vapour deposition, if it's over 30 or if a dose of the precursor by itself still deposits over a quarter as much after 200 to 1,900 s of it, on the shared steps, which lack any traps or routes that this cycle's add. That deposit may then still be changing, by tenfold or more. What one reactant deposits otherwise is named at about that share, and etching is a net loss of the metal. Such rates assume an endless supply of gas. Self-limited growth needn't be saturated, since the cycle may clear the residues that stop a reactant by itself. A window is where growth is self-limited, the metal's share of the deposit is within 9 at.% of the film's, the precursor doesn't go on depositing with its residues, and no foreign solid is named. One is named only if it's favoured at the end of every dose (in unlimited growth, of the precursor's), among the elements and the incomplete set of compounds, nearly all binary, that were calculated. The face also has to hold over one atom a nm² of each of its foreign elements, even if only in whole ligands, so a solid may be favoured within a window too. Of several, the one that gains most for each of its atoms is named, though another may be more stable. Where the cycles swing, and no solid passes that test in all of them, one that passes it in over half of them is named. All four functionals put every checked deposition from a halide, a carbonyl or RuO4 too far uphill, by about half of its enthalpy's mean size, so a lack of growth, or etching, may be false even where they agree.", "doubt": "The precursor's carbon has no sink in the model's main runs, so any that stays shuts the face, and limits the growth by assumption. A lack of deposition by the precursor alone, or a window's upper end, is therefore no sign that it's stable. In the other limit, if its carbon can also become graphite with no barrier, which may be too easy, the precursor alone first goes on depositing at 425 °C in rev-vdW-DF2. Only bare C atoms and chains become graphite, so any other fragments can jam the face, and delay that by over 100 K. Each functional takes free Ni(tmeda)Cl2 at its own lowest spin, with 0 unpaired electrons in rev-vdW-DF2, but 2 in r²SCAN+rVV10 and 2 in RPBE. On the face they all began from rev-vdW-DF2's spin, so one that favours another may bind it too weakly, by up to several tenths of an eV. In rev-vdW-DF2 at 375 to 400 °C a dose converts or removes nearly all of the main solid in the one layer within reach, so with a deeper reach it might go on.", "rev-vdW-DF2": {"outcomes": {"50 °C": "no growth of NiAl, with solid AlCl3 favoured", "75 to 100 °C": "no growth of NiAl", "125 to 275 °C": "no growth of NiAl, with solid C favoured", "300 to 325 °C": "no growth of NiAl, with solid AlN favoured", "350 °C": "self-limited growth, with solid AlN favoured", "375 °C": "self-limited growth, off the film's composition, with solid AlN favoured; a dose converts or removes nearly all of the main solid within reach, so the amounts may depend on that assumed depth", "400 to 425 °C": "self-limited growth, with solid AlN favoured; a dose converts or removes nearly all of the main solid within reach, so the amounts may depend on that assumed depth", "450 to 625 °C": "self-limited growth; a dose converts or removes nearly all of the main solid within reach, so the amounts may depend on that assumed depth", "650 °C": "self-limited growth"}, "°C": [100, 150, 200, 250, 300, 350, 400], "Ni in a cycle": [0.01, 0.07, 0.039, 0, 0.029, 7.3], "Al in a cycle": [0, 0, 0.028, 0, 0.026, 0.33, 5.8], "Ni from the precursor alone, with no sink for its carbon": [0, 0, 0.018, 0, 0.011, 0, 0], "Ni from the precursor alone, if its residues can form solids, and its carbon graphite, with no barrier": [0, 0, 0.019, 0.007, 0.014, 0, 0.014], "still_changing_in_the_last_cycle": "125 and 175 to 250 °C", "earlier_cycles_that_did_grow_where_the_last_doesn't,_if_ten_or_more": {"175 °C": 78, "200 °C": 83, "225 °C": 63, "250 °C": 51, "275 °C": 32, "300 °C": 10}, "C left in broken ligands by its first dose": [0.74, 0.93, 1.0, 2.8, 5.7, 6.2, 9.1], "at_325_°C_where_the_cycles_give_no_growth": {"left_on_each_nm2": {"NCHCHN*": 5.1, "I*": 4.1, "N*": 0.18, "NH*": 0.14}, "most_limiting_step": "NCHCHN* → CHCHN* + N*, in the dose and purge of H2. Its barrier on the bare face is 1.79 eV. Made ten times faster both ways, it raises the growth a few cycles later from 0.13 to 0.35, the most of 46 tried that pile up no residue. Over the last 20 of 200 more cycles the mean growth is 0.35 with that haste, and 0.13 without."}}, "r²SCAN+rVV10": {"outcomes": {"50 to 100 °C": "no growth of NiAl", "125 to 150 °C": "no growth of NiAl, with solid C favoured", "175 to 325 °C": "no growth of NiAl, with solid AlN favoured", "350 °C": "self-limited growth, off the film's composition, with solid AlN favoured", "375 to 400 °C": "self-limited growth, off the film's composition", "425 °C": "self-limited growth, off the film's composition; a dose converts or removes nearly all of the main solid within reach, so the amounts may depend on that assumed depth", "450 to 475 °C": "self-limited growth; a dose converts or removes nearly all of the main solid within reach, so the amounts may depend on that assumed depth", "500 to 650 °C": "self-limited growth"}, "°C": [100, 150, 200, 250, 300, 350, 400], "Ni in a cycle": [0, 0, 0.015, 0, 0.027, 2.1, 2.6], "Al in a cycle": [0, 0, -0.0058, 0.012, 0.03, 0.75, 1.1], "Ni from the precursor alone, with no sink for its carbon": [0, 0, 0.0087, 0, 0, 0, 0], "Ni from the precursor alone, if its residues can form solids, and its carbon graphite, with no barrier": [0, 0, 0.013, 0, 0, 0.0097, 0.019], "still_changing_in_the_last_cycle": "50, 225 and 300 °C", "earlier_cycles_that_did_grow_where_the_last_doesn't,_if_ten_or_more": {"50 °C": 16, "250 °C": 11, "275 °C": 12, "300 °C": 13, "325 °C": 22}, "C left in broken ligands by its first dose": [1.5, 3.6, 5.0, 5.9, 10, 11, 11], "at_325_°C_where_the_cycles_give_no_growth": {"left_on_each_nm2": {"NCHCHN*": 5.0, "I*": 4.9, "NH*": 0.17, "N*": 0.092}, "most_limiting_step": "NCHCHN* → CHCHN* + N*, in the dose and purge of H2. Its barrier on the bare face is 1.80 eV. Made ten times faster both ways, it raises the growth a few cycles later from 0.12 to 1.5, the most of 52 tried that pile up no residue. Over the last 20 of 200 more cycles the mean growth is 2 with that haste, and 0.12 without."}}, "optB88-vdW": {"outcomes": {"50 °C": "no growth of NiAl, with solid AlCl3 favoured", "75 to 150 °C": "no growth of NiAl", "175 to 225 °C": "self-limited growth, off the film's composition", "250 °C": "self-limited growth, off the film's composition, with solid C favoured", "275 °C": "self-limited growth, off the film's composition, with solid AlN favoured", "300 to 350 °C": "self-limited growth, off the film's composition", "375 to 400 °C": "self-limited growth, off the film's composition; a dose converts or removes nearly all of the main solid within reach, so the amounts may depend on that assumed depth", "425 to 500 °C": "self-limited growth, off the film's composition, with solid AlN favoured; a dose converts or removes nearly all of the main solid within reach, so the amounts may depend on that assumed depth", "525 to 650 °C": "self-limited growth, off the film's composition; a dose converts or removes nearly all of the main solid within reach, so the amounts may depend on that assumed depth"}, "°C": [100, 150, 200, 250, 300, 350, 400], "Ni in a cycle": [0.0079, 0.067, 0.58, 3.3, 4.1, 4.3, 7.5], "Al in a cycle": [0, 0, 0, 0.016, 1.4, 1.8, 4.3], "Ni from the precursor alone, with no sink for its carbon": [0, 0.0064, 0, 0, 0.0067, 0, 0], "Ni from the precursor alone, if its residues can form solids, and its carbon graphite, with no barrier": [0, 0.0064, 0, 0, 0.0069, 0, 0], "C left in broken ligands by its first dose": [0.014, 0.027, 0.08, 0.88, 0.66, 0.8, 1.8], "at_150_°C_where_the_cycles_give_no_growth": {"left_on_each_nm2": {"Cl*": 8.3, "I*": 6.4, "Ni*": 0.38}, "most_limiting_step": "2 I* → I2(g), in the dose and purge of AlI3. Its barrier on the bare face is 3.15 eV. Made ten times faster both ways, it raises the growth a few cycles later from 0.067 to 0.13, the most of 12 tried that pile up no residue. Over the last 20 of 200 more cycles the mean growth is 0.16 with that haste, and 0.068 without."}}, "RPBE": {"outcomes": {"50 to 475 °C": "no growth of NiAl", "500 to 525 °C": "etching", "550 to 650 °C": "etching; a dose converts or removes nearly all of the main solid within reach, so the amounts may depend on that assumed depth"}, "°C": [100, 150, 200, 250, 300, 350, 400], "Ni in a cycle": [0, 0, 0, 0.0093, 0.015, 0.038, 0.067], "Al in a cycle": [0, 0, 0, 0.008, 0.013, 0.031, 0.056], "Ni from the precursor alone, with no sink for its carbon": [0, 0, 0, 0.011, 0.014, 0.011, 0.011], "Ni from the precursor alone, if its residues can form solids, and its carbon graphite, with no barrier": [0, 0, 0, 0.011, 0.018, 0.0097, 0.0099], "C left in broken ligands by its first dose": [0, 0, 0, 0, 0.037, 0.1], "at_400_°C_where_the_cycles_give_no_growth": {"left_on_each_nm2": {"Ni*": 0.072}, "most_limiting_step": "Ni(tmeda)Cl2* → Ni(tmeda)Cl* + Cl*, in the dose and purge of Ni(tmeda)Cl2. Its barrier on the bare face is 0.37 eV. Made ten times faster both ways, it raises the growth a few cycles later from 0.067 to 0.45, the most of 52 tried that pile up no residue. Over the last 20 of 200 more cycles the mean growth is 0.45 with that haste, and 0.067 without."}}, "rev-vdW-DF2, if every adsorbate crowds every other": {"50 to 225 °C": "no growth of NiAl", "250 to 275 °C": "no growth of NiAl, with solid C favoured", "300 °C": "no growth of NiAl, with solid AlN favoured", "325 °C": "self-limited growth, with solid AlN favoured", "350 to 375 °C": "self-limited growth, off the film's composition, with solid AlN favoured", "400 to 500 °C": "self-limited growth, with solid AlN favoured; a dose converts or removes nearly all of the main solid within reach, so the amounts may depend on that assumed depth", "525 to 550 °C": "self-limited growth; a dose converts or removes nearly all of the main solid within reach, so the amounts may depend on that assumed depth", "575 °C": "unlimited growth, with solid C favoured; a dose converts or removes nearly all of the main solid within reach, so the amounts may depend on that assumed depth", "600 °C": "unlimited growth, with solid C favoured", "625 to 650 °C": "unlimited growth, with solid C favoured; the precursor by itself deposits more if its residues can form Ni3C (which is unstable to its elements at 300 °C, and so stands for an impure film)"}, "rev-vdW-DF2, if a metal atom can join or leave the film with one halogen, as at a kink": {"50 °C": "no growth of NiAl, with solid AlCl3 favoured", "75 to 100 °C": "no growth of NiAl", "125 to 275 °C": "no growth of NiAl, with solid C favoured", "300 to 325 °C": "no growth of NiAl, with solid AlN favoured", "350 °C": "self-limited growth, with solid AlN favoured", "375 °C": "self-limited growth, off the film's composition, with solid AlN favoured; a dose converts or removes nearly all of the main solid within reach, so the amounts may depend on that assumed depth", "400 to 425 °C": "self-limited growth, with solid AlN favoured; a dose converts or removes nearly all of the main solid within reach, so the amounts may depend on that assumed depth", "450 to 625 °C": "self-limited growth; a dose converts or removes nearly all of the main solid within reach, so the amounts may depend on that assumed depth", "650 °C": "self-limited growth"}}, "one_simulated_cycle": {"about": "Cycle 21 of rev-vdW-DF2's simulation at 375 °C, on each nm². Only the largest amounts are given.", "doses": [{"dose": "Ni(tmeda)Cl2", "gases_given_off_less_taken_up": {"H2(g)": 9.3, "Ni(tmeda)Cl2(g)": -6.1, "HCl(g)": 5.0, "tmeda(g)": 4.0, "C2H2(g)": 2.9, "AlCl3(g)": 1.7, "HCN(g)": 0.32}, "left_after_its_purge": {"I*": 2.9, "NCHCHN*": 2.4, "Cl*": 2.1, "Ni*": 1.3, "C2*": 1.3, "N*": 0.26}, "change_in_solids": {"Ni3Al(s)": 4.3, "NiAl(s)": -1.5, "Ni5Al3(s)": -1.5, "Ni(s)": 0.96}}, {"dose": "AlI3", "gases_given_off_less_taken_up": {"I2(g)": 8.9, "AlI3(g)": -6.9, "AlClI2(g)": 0.45, "H2(g)": 0.45, "AlCl3(g)": 0.42, "AlCl2I(g)": 0.19}, "left_after_its_purge": {"I*": 4.3, "C2*": 1.9, "NCHCHN*": 1.8, "N*": 1.4, "NH*": 0.061}, "change_in_solids": {"Ni3Al(s)": -4.3, "NiAl(s)": 2.5, "Ni5Al3(s)": 2.5, "Ni(s)": -0.96}}, {"dose": "H2", "gases_given_off_less_taken_up": {"HCN(g)": 3.4, "H2(g)": -3.4, "C2H2(g)": 1.5, "HI(g)": 1.4, "NH3(g)": 0.5, "C2H4(g)": 0.11, "CH2NH(g)": 0.098}, "left_after_its_purge": {"I*": 2.9, "N*": 0.82, "C2*": 0.15, "NCHCHN*": 0.084}, "change_in_solids": {}}]}, "simulated_window_up_to_400_°C": {"rev-vdW-DF2": "none", "r²SCAN+rVV10": "none", "optB88-vdW": "none", "RPBE": "none", "agreement": "No functional has one.", "rev-vdW-DF2, if every adsorbate crowds every other": "none", "rev-vdW-DF2, if the steps whose tops weren't found have no barrier": "none", "rev-vdW-DF2, if a metal atom can join or leave the film with one halogen, as at a kink": "none", "self-limited growth, without the window's other conditions": {"rev-vdW-DF2": "350 to 400 °C", "r²SCAN+rVV10": "350 to 400 °C", "optB88-vdW": "175 to 400 °C", "RPBE": "none"}}}